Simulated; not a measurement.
{"formula": "InSe", "space_group": "P6_3/mmc", "property": "pair of antisites", "of": {"defect": "In and Se on each other's sites", "ends_as": "another defect, in which an exchanged atom lies far from the site that it was given", "charge": 0}, "method": {"name": "r²SCAN+rVV10 supercell, relaxed in a fixed cell", "program": "dft", "known_error": "It wasn't checked against measurement; in seven tests a larger cell changed it by up to 0.34 eV, and may change it by more where the two atoms aren't neighbours or leave their sites."}, "notes": ["Two nearby atoms of unlike elements, from among In and Se, were exchanged in a supercell of 72 atoms that repeats every 12.0 Å, and all atoms were relaxed in the fixed cell.", "Only the neutral defect was calculated, though in a crystal with a gap a charged one may cost less."], "caution": "Some of these results are doubtful; see the notes after them.", "structure": {"cell": {"a": 4.017, "c": 16.931}, "sites": [["In", "4f", "1/3", "2/3", 0.1677], ["Se", "4f", "1/3", "2/3", 0.5928]], "relaxed_in": "r²SCAN+rVV10", "starting_structure": "a calculated one from the Materials Project"}, "values": {"energy_to_exchange_two_nearby_atoms_eV": 4.8}, "ground_state": {"method": "r²SCAN+rVV10", "program": "dft", "energy_above_hull_meV_per_atom": 0, "magnetic_order": "none"}, "notes_on_the_results": {"notes": ["The cheapest pair that stays exchanged is In–Se (4.67 Å), whose exchange takes 4.80 eV.", "The exchanged Se ends 1.5 Å and the exchanged In ends 1.8 Å from the site that it was given, so the energy is that of what the swap turns into, and not of a plain pair of antisites. The distances that shorten by 0.4 Å or more, to under 3.6 Å, are 1 In–In from 4.02 to 3.05 Å, 2 In–Se from 3.91 to 3.03 Å, 2 In–Se from 4.02 to 3.06 Å, 1 In–Se from 4.89 to 3.12 Å, 2 In–Se from 4.02 to 3.41 Å, 1 In–Se from 4.89 to 3.54 Å and 2 more, which may include new bonds. Besides, 1 Se and 2 In move by 0.9 to 1.8 Å.", "The crystal's gap in r²SCAN+rVV10 is 0.85 eV, and the swap leaves no level deep in it, and no free electrons or holes.", "A learned potential (PET-OMat) gave DFT its first guesses. It also pushed the atoms around this pair to look for other minima, and the lowest that it reached in that way led DFT to the form that counts. Also relaxed: In–Se (4.81 Å) from a pushed guess, 0.23 eV higher; In–Se (4.67 Å) from its first guess, 0.56 eV higher; In–Se (4.81 Å) from its first guess, 0.61 eV higher. In–Se (2.64 Å) and In–Se (4.41 Å) don't count, since on relaxing one of the two atoms goes back to its own site.", "The remaining notes are on the crystal's structure and ground state.", "At its size, the gap in r²SCAN+rVV10 is typically 20 to 40% too narrow, by our tests, and can be under half the real one."]}, "run_times": {"this_property": ["The learned potential PET-OMat, relaxations of a supercell with an antisite pair, 2 runs (72 atoms): 38 s (1 defect position) and 73 s (3 defect positions) on 16 vCPUs.", "r²SCAN+rVV10 relaxation in a fixed cell, 7 runs (72 atoms, 2×2×2 k-mesh): from 1.9 min (6 steps) to 3.2 min (11 steps) on 16 vCPUs (AMD EPYC), summing to 18 min.", "r²SCAN+rVV10 single point, 13 runs (72 atoms): from 57 s (2×2×2 k-mesh, spin-polarised) to 3.6 min (3×3×3 k-mesh) on 16 vCPUs (AMD EPYC), summing to 27 min.", "r²SCAN+rVV10 single point, 2 runs (8 atoms): 9 s (243 k-points) and 9 s (72 k-points) on 4 vCPUs (AMD EPYC).", "Together these used 13 vCPU-hours.", "Its runs, timed or not, include those on the perfect crystal."]}}